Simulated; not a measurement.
{"material": "amorphous Si₅₄P₂₉Ba₁₇ oxide", "family": "silicate glasses and oxynitrides", "design": {"base": "Si", "second": "P", "second_percent": 29, "third": "Ba", "third_percent": 17, "fourth": null, "fourth_percent": 0, "nitrogen": 0}, "nominal_atomic_percent": {"Ba": 5.71, "O": 66.39, "P": 9.75, "Si": 18.15}, "method": "One cell of this glass, which learned potentials quenched from the melt and DFT then relaxed. One cell's values scatter about the glass's. Springs kept the hot anions from pairing. So fast a quench leaves more disorder than a real glass has, and the composition may really crystallise or unmix. VASP then calculated the cells in r²SCAN+rVV10 at one k-point, without spin. A cell counts as relaxed if no force is over 0.15 eV/Å. A learned potential proposes how the ions follow a strain or a field, and directions in which it slides are pinned. That can leave one cell's modulus a fifth too high. The moduli are Voigt's averages, an upper bound. Neighbours are counted within 1.32 times the cation's usual distance to its three nearest anions, and their means are over the cations. The mean bond length averages each kind of bond's median. The formation energy is from the elements' crystals and molecules, whose runs had their own cutoff and k-meshes, with no correction. The electrons' responses are plain r²SCAN's. The spectrum is of independent electrons on a finer mesh, with the empty bands raised by HSE06's shift. Tauc's line is fitted where α is 30,000 to 200,000 per cm, and no gap is given where it ends well below the cells' lowest transitions. The index is at 633 nm, from ε∞ in a finite field, with that spectrum's dispersion.", "check_against_measurements": {"summary": "Against measurements on dense films and bulk glasses of oxides and oxynitrides, this method's mean error, and its root-mean-square error in a change, were: density 1% low and 5% (45 cases); Young's modulus 18% low and 21% (29 cases); index 1% high and 3% (34 cases); dielectric constant κ 3% low and 37% (76 cases); Tauc gap 13% low and 23% (31 cases, and 1 with no value). Over amorphous materials of all sorts, they were 1% high and 2% for 50 bond lengths, and 1% high and 13% for 53 coordination numbers. No formation energy or thermal conductivity was compared.", "properties": {"density": {"bar": "met", "least_change_taken_as_resolved": "12%"}, "Young's modulus": {"bar": "missed, with an error in a change of 21% (23% among films), against a bar of 11% and 64% for predicting no change", "least_change_taken_as_resolved": "26%"}, "refractive index": {"bar": "missed, with an error in a change of 4.1% among films, against a bar of 3.5% and 19% for predicting no change", "least_change_taken_as_resolved": "7%"}, "dielectric constant κ": {"bar": "missed, with an error in a change of 37% (45% among films), against a bar of 15% and 90% for predicting no change", "least_change_taken_as_resolved": "45%"}, "Tauc gap": {"bar": "missed, with an error in a change of 23%, against a bar of 9% and 39% for predicting no change", "least_change_taken_as_resolved": "26%"}, "mean bond length": {"bar": "missed, with an error in a change of 2.7% among films, against a bar of 2% and 22% for predicting no change", "least_change_taken_as_resolved": "4%"}, "mean coordination number": {"bar": "missed, with an error in a change of 13% (15% among films), against a bar of 10% and 69% for predicting no change", "least_change_taken_as_resolved": "17%"}}}, "atoms_in_the_cell": {"Ba": 6, "O": 67, "P": 10, "Si": 18}, "density_g_per_cm3": 3.035, "youngs_modulus_gpa": 52.726, "mean_coordination": 4.706, "mean_bond_length_angstrom": 1.937, "formation_energy_ev_per_atom": -2.879, "static_dielectric_constant": 6.156, "refractive_index": 1.545, "tauc_gap_ev": 7.057, "bulk_modulus_gpa": 36.518, "shear_modulus_gpa": 20.934, "electronic_dielectric_constant": 2.358, "hse06_gap_between_levels_at_gamma_ev": 5.987, "failures": [], "structure_from_the_learned_potential": {"cubic_cell_side_angstrom": 11.416, "positions_angstrom": {"Ba": [[11.279, 10.827, 3.742], [5.53, 6.18, 3.407], [9.519, 3.449, 9.529], [3.973, 10.069, 2.234], [5.829, 11.127, 8.831], [7.465, 10.137, 4.973]], "O": [[4.049, 4.812, 5.469], [6.437, 4.499, 8.449], [2.035, 11.239, 0.623], [9.512, 2.054, 7.287], [1.731, 1.658, 7.379], [1.492, 4.936, 11.134], [1.663, 3.486, 9.256], [7.705, 0.223, 7.091], [3.042, 4.449, 2.147], [10.463, 5.474, 0.596], [7.723, 11.189, 0.361], [7.966, 8.912, 1.238], [0.761, 10.333, 9.208], [9.993, 11.05, 10.655], [9.045, 10.835, 2.488], [7.221, 2.167, 2.718], [7.834, 6.632, 8.425], [8.108, 4.227, 4.119], [5.316, 8.042, 1.426], [1.702, 3.797, 5.997], [7.598, 7.688, 3.851], [3.875, 4.209, 10.98], [6.551, 10.52, 2.491], [10.013, 11.09, 7.984], [8.12, 1.065, 9.749], [1.28, 9.752, 6.602], [4.893, 1.101, 2.993], [4.853, 7.889, 5.235], [3.448, 2.197, 5.28], [3.939, 4.092, 8.388], [5.526, 3.285, 4.092], [8.478, 4.159, 1.545], [0.638, 2.065, 4.615], [10.687, 5.793, 8.97], [2.083, 5.811, 4.2], [4.626, 7.195, 7.731], [6.421, 8.781, 7.042], [2.58, 9.638, 4.462], [5.231, 3.236, 1.632], [6.386, 6.3, 6.316], [2.654, 1.114, 9.854], [0.531, 4.111, 2.933], [9.528, 7.894, 9.87], [5.544, 2.239, 9.116], [9.878, 2.526, 3.214], [8.393, 4.686, 6.726], [0.388, 7.317, 10.683], [1.237, 6.418, 1.77], [1.91, 0.341, 5.355], [10.506, 4.125, 5.193], [9.364, 1.783, 0.416], [9.351, 6.42, 5.027], [2.943, 2.103, 0.761], [11.401, 8.075, 8.264], [9.472, 6.507, 2.534], [2.532, 8.457, 8.47], [7.323, 6.414, 1.386], [9.953, 8.572, 3.965], [3.751, 10.504, 6.647], [2.298, 6.347, 6.761], [2.798, 6.095, 9.35], [0.084, 1.417, 9.42], [6.925, 7.865, 10.599], [5.52, 3.02, 6.728], [4.426, 0.184, 11.304], [9.645, 0.139, 5.575], [8.426, 5.696, 10.824]], "P": [[8.812, 0.671, 11.019], [5.673, 2.326, 2.841], [7.84, 10.388, 1.742], [9.082, 7.373, 3.777], [3.019, 0.715, 11.35], [10.862, 7.189, 9.42], [9.179, 0.631, 6.952], [5.278, 3.413, 8.267], [5.542, 7.68, 6.543], [2.548, 10.399, 5.77]], "Si": [[1.166, 9.215, 8.119], [3.711, 3.504, 0.991], [8.858, 5.689, 1.107], [2.642, 4.6, 9.943], [3.045, 6.981, 8.052], [0.521, 6.029, 0.341], [1.566, 1.93, 8.934], [9.087, 4.845, 5.274], [1.868, 2.042, 5.777], [8.129, 7.006, 9.947], [10.894, 11.318, 9.312], [2.444, 5.167, 5.666], [1.699, 5.206, 2.753], [8.479, 3.244, 2.841], [11.131, 3.22, 4.014], [6.759, 7.835, 0.835], [4.576, 3.283, 5.44], [7.234, 5.523, 7.462]]}}, "structure_relaxed_by_dft": {"cubic_cell_side_angstrom": 11.404, "positions_angstrom": {"Ba": [[11.324, 10.78, 3.71], [5.495, 6.16, 3.365], [9.533, 3.463, 9.465], [4.012, 10.101, 2.275], [5.842, 11.117, 8.794], [7.545, 10.079, 4.959]], "O": [[4.015, 4.821, 5.464], [6.412, 4.516, 8.453], [2.03, 11.235, 0.653], [9.519, 2.056, 7.244], [1.74, 1.629, 7.388], [1.512, 4.922, 11.122], [1.667, 3.492, 9.24], [7.721, 0.231, 7.045], [3.027, 4.443, 2.173], [10.445, 5.454, 0.57], [7.713, 11.22, 0.365], [7.966, 8.937, 1.22], [0.761, 10.337, 9.21], [9.958, 11.041, 10.623], [9.083, 10.838, 2.449], [7.199, 2.164, 2.725], [7.823, 6.646, 8.403], [8.096, 4.221, 4.122], [5.324, 8.06, 1.436], [1.688, 3.779, 6.025], [7.587, 7.63, 3.833], [3.892, 4.215, 10.987], [6.588, 10.54, 2.51], [10.011, 11.089, 7.955], [8.103, 1.065, 9.711], [1.276, 9.741, 6.604], [4.872, 1.116, 2.998], [4.837, 7.862, 5.199], [3.441, 2.192, 5.275], [3.929, 4.101, 8.421], [5.519, 3.287, 4.103], [8.452, 4.146, 1.547], [0.638, 2.042, 4.623], [10.691, 5.792, 8.945], [2.017, 5.796, 4.218], [4.615, 7.183, 7.691], [6.403, 8.769, 7.002], [2.552, 9.604, 4.46], [5.226, 3.246, 1.651], [6.376, 6.289, 6.295], [2.628, 1.118, 9.878], [0.515, 4.067, 2.922], [9.524, 7.873, 9.872], [5.531, 2.244, 9.113], [9.85, 2.496, 3.219], [8.379, 4.673, 6.734], [0.393, 7.301, 10.671], [1.207, 6.391, 1.775], [1.921, 0.326, 5.357], [10.494, 4.097, 5.196], [9.361, 1.81, 0.365], [9.353, 6.401, 5.027], [2.942, 2.104, 0.782], [11.387, 8.082, 8.273], [9.479, 6.47, 2.536], [2.537, 8.463, 8.482], [7.335, 6.429, 1.373], [9.92, 8.551, 3.951], [3.749, 10.461, 6.629], [2.266, 6.345, 6.778], [2.817, 6.106, 9.359], [0.064, 1.434, 9.407], [6.92, 7.873, 10.583], [5.492, 3.05, 6.74], [4.414, 0.189, 11.303], [9.678, 0.139, 5.546], [8.403, 5.671, 10.796]], "P": [[8.795, 0.691, 10.983], [5.66, 2.334, 2.853], [7.859, 10.408, 1.733], [9.073, 7.335, 3.769], [3.01, 0.719, 11.365], [10.857, 7.18, 9.414], [9.194, 0.634, 6.912], [5.268, 3.424, 8.279], [5.529, 7.666, 6.504], [2.54, 10.369, 5.763]], "Si": [[1.169, 9.216, 8.125], [3.704, 3.51, 1.008], [8.846, 5.669, 1.097], [2.675, 4.594, 9.92], [3.042, 6.984, 8.052], [0.521, 6.001, 0.331], [1.558, 1.934, 8.938], [9.079, 4.826, 5.282], [1.864, 2.025, 5.785], [8.114, 6.996, 9.933], [10.877, 11.317, 9.294], [2.405, 5.163, 5.681], [1.667, 5.184, 2.765], [8.461, 3.233, 2.844], [11.108, 3.184, 4.013], [6.764, 7.851, 0.832], [4.556, 3.295, 5.44], [7.219, 5.526, 7.454]]}}, "run_times": ["melt and quench on the learned potential PET-MAD-S 1.6 (with VASP's single points, to correct its pressure), 6 runs (99 to 104 atoms): 3,938 to 4,730 s each on 4 vCPUs (Intel Xeon).", "r²SCAN+rVV10 relaxation in VASP, 6 runs (99 to 104 atoms): 320 to 823 s each on 16 vCPUs (AMD EPYC, Intel Xeon).", "r²SCAN response to a field in VASP, 4 runs (99 to 104 atoms): 943 to 2,120 s each on 16 vCPUs (AMD EPYC, Intel Xeon).", "r²SCAN+rVV10 force constants in VASP, 4 runs (99 to 104 atoms): 513 to 1,246 s each on 16 vCPUs (AMD EPYC, Intel Xeon).", "r²SCAN+rVV10 elastic constants in VASP, 6 runs (99 to 104 atoms): 764 to 2,545 s each on 16 vCPUs (AMD EPYC, Intel Xeon).", "HSE06 levels in VASP, 4 runs (99 to 104 atoms): 172 to 227 s each on 16 vCPUs (AMD EPYC, Intel Xeon).", "r²SCAN optical spectrum in VASP, 4 runs (99 to 104 atoms): 457 to 708 s each on 16 vCPUs (AMD EPYC, Intel Xeon).", "r²SCAN response to a field in VASP (again, by damped steps, as the Born charges had missed their sum rule), 3 runs (99 to 104 atoms): 1,161 to 2,563 s each on 16 vCPUs (AMD EPYC, Intel Xeon)."]}